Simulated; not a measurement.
{"formula": "La2SF4", "space_group": "P4_2/mnm", "property": "Bader charges", "method": {"name": "r²SCAN, with Bader's analysis of the density", "program": "our DFT code", "known_error": "In our tests on over 100 crystals, our DFT code's and VASP's mean charges of an element differed by 0.01 e in the median, and by about 0.3 e at most, in perchlorates, where our DFT code's match a calculation with all the electrons."}, "notes": ["A Bader charge is not an oxidation state: in a salt it's usually smaller, and in an alloy it also counts how the atoms share the space.", "Our own script averages the atoms' charges, and gives any maximum of the density on a bond between two like atoms of a non-metal or metalloid to those atoms.", "The remaining notes are on the crystal's structure and ground state.", "The gap of a halide in r²SCAN is typically 25 to 35% too narrow, by our tests."], "caution": "The crystal's structure or ground state is in some doubt; see the notes after the results.", "structure": {"cell": {"a": 7.479, "c": 3.999}, "sites": [["La", "4f", 0.2804, 0.2804, 0], ["S", "2a", 0, 0, 0], ["F", "8i", 0.1671, 0.5894, 0]], "relaxed_in": "r²SCAN", "starting_structure": "a calculated one from the Alexandria database"}, "values": {"mean_charges_e": {"La": 2.26, "S": -1.3, "F": -0.8}, "mean_basin_volumes_Å3": {"La": 17.9, "S": 26.3, "F": 12.4}}, "ground_state": {"method": "r²SCAN", "program": "our DFT code", "energy_above_hull_meV_per_atom": 6, "magnetic_order": "none"}, "notes_on_the_results": {"notes": ["The remaining notes are on the crystal's structure and ground state.", "Another structure of this formula, one from OQMD in space group R-3m, lies 6 meV per atom below the crystal."]}, "run_times": {"this_property": ["Our DFT code, r²SCAN single point with Bader charges (14 atoms, 180 k-points): 20 s on 4 vCPUs (AMD EPYC)."]}}